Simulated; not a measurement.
{"formula": "BiIn2GaS6", "space_group": "P2_1/m", "property": "point defect", "of": {"defect": "Si on Ga's site"}, "method": {"name": "HSE06 supercell at one k-point, with the atoms held where r²SCAN+rVV10 left them after a search in PBEsol, and corrected for its size", "program": "VASP 6.6.1, with our DFT code for the band gap and the permittivities, and pydefect 0.10.1 for the correction", "known_error": "Twenty donors' levels were 0.13 eV from measured ones on average, but the eight deeper than 0.1 eV were 0.3 off and the worst 1.2."}, "notes": ["Charges from +1 to −1 were calculated, in a supercell of 60 atoms whose images lie 11.2 Å apart. There, at one mean-value k-point, away from Γ, VASP relaxed twelve defect structures with PBEsol, and then, with r²SCAN+rVV10, the best at each charge that the defect held. A relaxation stops, often at its first step in the second functional, once it is predicted to gain under 4 meV more in the first or 8 meV in the second, and that gain is counted. One that runs out of steps may have up to 50 meV left. The size correction (after Kumagai and Oba) uses a static permittivity of 13 to 25 by axis.", "Only the nearest neighbours are listed, so longer bonds may be left out.", "In such a compound of Bi, HSE06's gap may be too wide as well as too narrow, and the levels' depths err with it.", "The remaining notes are on the crystal's structure and ground state.", "Without spin–orbit coupling, the gap in r²SCAN+rVV10 of a compound of Pb, Bi or Po can be far wider than the real one, as it is in PbTe and Bi₂Te₃.", "With spin–orbit coupling a gap in r²SCAN+rVV10 is usually too narrow, so it needn't be nearer the real one than the gap without."], "caution": "Some of these results are doubtful; see the notes after them.", "values": {"host_band_gap_eV": 2.72, "stable_charges": null, "transition_levels": [{"charges": "+1/-1", "above_valence_band_eV": null, "below_conduction_band_eV": null}]}, "structure": {"cell": {"a": 11.186, "b": 3.8, "c": 12.283, "beta": 116.81}, "sites": [["Bi", "2e", 0.0936, 0.25, 0.388], ["In", "2e", 0.2401, 0.25, 0.7764], ["In", "2e", 0.4498, 0.25, 0.3563], ["Ga", "2e", 0.6666, 0.25, 0.9058], ["S", "2e", 0.0109, 0.25, 0.7803], ["S", "2e", 0.2381, 0.25, 0.1309], ["S", "2e", 0.4584, 0.25, 0.7336], ["S", "2e", 0.6418, 0.25, 0.0769], ["S", "2e", 0.656, 0.25, 0.5688], ["S", "2e", 0.8593, 0.25, 0.396]], "relaxed_in": "r²SCAN+rVV10", "starting_structure": "a calculated one from the Materials Project"}, "ground_state": {"method": "r²SCAN+rVV10", "program": "our DFT code", "energy_above_hull_meV_per_atom": 0, "magnetic_order": "none"}, "notes_on_the_results": {"notes": ["VASP then ran HSE06 on two of the defect's structures and on the perfect cell, with the atoms held. Those are the states that were stable in r²SCAN or might become so, and the hybrid hasn't tested any other charge. The valence-band top is the perfect cell's highest level, moved by r²SCAN's step from its k-point to the true top, and the gap of 2.7 eV is HSE06's by our DFT code. These values leave out spin–orbit coupling, which narrows the ground state's gap by 0.31 eV.", "As the Fermi level rises through the gap, the defect's charge seems to go from +1 to −1. (+1/−1) isn't settled: at a charge of 0, the search for a trapped electron found only one that has at most a quarter of its orbital on any one atom, and whose depth this method can't give. Whatever that state's energy, the charges +1 and −1 cross 2.66 eV above the valence-band top and 0.05 eV below the conduction-band bottom, so the donor level is at least that deep. The charge of −1 may not be stable at all, since the state at a charge of 0 may lie lower.", "Counting from the valence-band top, the study from r²SCAN+rVV10's energies, in the same gap, has (+1/−1) unsettled at 2.56 eV.", "At a charge of +1, it has 4 S at 2.10 to 2.18 Å, where Ga had 4 S at 2.24 to 2.34 Å. At a charge of −1, it has 3 S at 2.25 to 2.39 Å, where Ga had 4 S at 2.24 to 2.34 Å (of which 1 S is now 4.09 Å away), and lies 1.6 Å off the site."]}, "run_times": {"this_property": ["Our DFT code, r²SCAN single point, 2 runs (20 atoms): 8 s (24 k-points) and 22 s (84 k-points) on 4 vCPUs (AMD EPYC 9R45).", "Our DFT code, r²SCAN single point with band energies, 5 runs (20 atoms): from 17 s (24 k-points, bands at 45 k-points) to 27 s (24 k-points, bands at 57 k-points) on 4 vCPUs, summing to 1.8 min.", "Our DFT code, HSE06 single point with band energies (20 atoms, 20 k-points, bands at 5 k-points): 2.4 min on 32 vCPUs (AMD EPYC).", "Our DFT code, r²SCAN DFPT Γ-point phonons, permittivity and Born charges with their ground state (20 atoms, 40 k-points, further k-points of its own for the field's response): 2.2 min on 16 vCPUs (Intel Xeon).", "pydefect, finite-size charge corrections, 17 runs: 2 to 4 s each on 4 vCPUs, summing to 39 s.", "Its runs, timed or not, include those on the perfect crystal, and the semilocal search for the defect's structures."]}}